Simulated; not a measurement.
{"formula": "Na2Te2O7", "space_group": "Imma", "property": "infrared spectrum", "method": {"name": "r²SCAN, from the harmonic vibrations at Γ and the Born charges", "program": "dft", "known_error": "In our tests of r²SCAN on 200 measured infrared and Raman lines of 41 crystals, half of the frequencies were within 1.6% and nine in ten within 7%, soft ones worst, but no intensity was compared with a measurement."}, "notes": ["By symmetry, the optical modes are 6Ag + 4B1g + 5B2g + 6B3g, seen in Raman spectra alone; 13B1u + 11B2u + 10B3u, seen in infrared spectra alone; and 8Au, seen in neither.", "Only a few kinds of bond are examined in naming a mode's motion, so it may also stretch others.", "The lines are at their harmonic, transverse frequencies. Stability away from Γ wasn't calculated. Intensities are areas, averaged over directions and for a mole of the formula as it's written. A relative one has the largest as 100, and is null where symmetry forbids the line. Brackets give the direction of the field that is absorbed. Only the main shares of the kinetic energy are given.", "The values leave out spin–orbit coupling.", "The remaining notes are on the crystal's structure and ground state.", "The gap in r²SCAN is typically 20 to 30% too narrow, by our tests."], "caution": "Some of these results are doubtful; see the notes after them.", "structure": {"cell": {"a": 7.251, "b": 10.124, "c": 7.46}, "sites": [["Na", "4a", 0, 0, 0], ["Na", "4c", 0.25, 0.25, 0.25], ["Te", "4b", 0, 0, 0.5], ["Te", "4d", 0.25, 0.25, 0.75], ["O", "4e", 0, 0.25, 0.8406], ["O", "8h", 0, 0.0815, 0.2816], ["O", "16j", 0.2069, 0.1208, 0.5689]], "relaxed_in": "r²SCAN", "starting_structure": "a calculated one from the Materials Project"}, "values": {"infrared_active_lines": 34, "strongest_line_cm-1": 666, "its_intensity_km_per_mol": 1330, "total_intensity_km_per_mol": 7519, "highest_polar_longitudinal_frequency_cm-1": 838, "lines": [{"frequency_cm-1": 83, "symmetry": "B1g", "relative_intensity": null, "raman_active": true, "kinetic_energy": "O 100%"}, {"frequency_cm-1": 106, "symmetry": "B1u (∥ c)", "relative_intensity": 1, "raman_active": false, "kinetic_energy": "Na 92%"}, {"frequency_cm-1": 109, "symmetry": "B3u (∥ a)", "relative_intensity": 0, "raman_active": false, "kinetic_energy": "Na 95%"}, {"frequency_cm-1": 114, "symmetry": "Au", "relative_intensity": null, "raman_active": false, "kinetic_energy": "Te 72%, O 16%"}, {"frequency_cm-1": 118, "symmetry": "B2u (∥ b)", "relative_intensity": 0, "raman_active": false, "kinetic_energy": "Te 49%, Na 37%"}, {"frequency_cm-1": 122, "symmetry": "B3g", "relative_intensity": null, "raman_active": true, "kinetic_energy": "O 100%"}, {"frequency_cm-1": 128, "symmetry": "B1u (∥ c)", "relative_intensity": 0, "raman_active": false, "kinetic_energy": "Te 51%, Na 39%"}, {"frequency_cm-1": 132, "symmetry": "B3u (∥ a)", "relative_intensity": 0, "raman_active": false, "kinetic_energy": "Na 77%, Te 18%"}, {"frequency_cm-1": 134, "symmetry": "B2u (∥ b)", "relative_intensity": 6, "raman_active": false, "kinetic_energy": "Na 79%"}, {"frequency_cm-1": 134, "symmetry": "Au", "relative_intensity": null, "raman_active": false, "kinetic_energy": "Na 93%"}, {"frequency_cm-1": 149, "symmetry": "B2u (∥ b)", "relative_intensity": 3, "raman_active": false, "kinetic_energy": "Na 61%, Te 20%, O 18%"}, {"frequency_cm-1": 153, "symmetry": "B3u (∥ a)", "relative_intensity": 0, "raman_active": false, "kinetic_energy": "Te 72%, Na 19%"}, {"frequency_cm-1": 154, "symmetry": "B1u (∥ c)", "relative_intensity": 9, "raman_active": false, "kinetic_energy": "Na 59%, Te 29%"}, {"frequency_cm-1": 160, "symmetry": "Au", "relative_intensity": null, "raman_active": false, "kinetic_energy": "Na 51%, Te 35%"}, {"frequency_cm-1": 168, "symmetry": "B3u (∥ a)", "relative_intensity": 2, "raman_active": false, "kinetic_energy": "Na 82%, Te 17%"}, {"frequency_cm-1": 181, "symmetry": "B1u (∥ c)", "relative_intensity": 3, "raman_active": false, "kinetic_energy": "Na 86%"}, {"frequency_cm-1": 193, "symmetry": "B1u (∥ c)", "relative_intensity": 2, "raman_active": false, "kinetic_energy": "Te 39%, O 35%, Na 26%"}, {"frequency_cm-1": 199, "symmetry": "B2u (∥ b)", "relative_intensity": 4, "raman_active": false, "kinetic_energy": "O 39%, Na 38%, Te 24%"}, {"frequency_cm-1": 201, "symmetry": "B3g", "relative_intensity": null, "raman_active": true, "kinetic_energy": "O 100%"}, {"frequency_cm-1": 205, "symmetry": "Au", "relative_intensity": null, "raman_active": false, "kinetic_energy": "Na 41%, O 36%, Te 23%"}, {"frequency_cm-1": 219, "symmetry": "B2u (∥ b)", "relative_intensity": 51, "raman_active": false, "kinetic_energy": "O 53%, Te 32%, Na 15%"}, {"frequency_cm-1": 226, "symmetry": "B3u (∥ a)", "relative_intensity": 18, "raman_active": false, "kinetic_energy": "Te 56%, O 33%"}, {"frequency_cm-1": 236, "symmetry": "B1u (∥ c)", "relative_intensity": 3, "raman_active": false, "kinetic_energy": "Na 46%, O 28%, Te 25%"}, {"frequency_cm-1": 250, "symmetry": "B2g", "relative_intensity": null, "raman_active": true, "kinetic_energy": "O 100%"}, {"frequency_cm-1": 260, "symmetry": "Ag", "relative_intensity": null, "raman_active": true, "kinetic_energy": "O 100%"}, {"frequency_cm-1": 261, "symmetry": "B2u (∥ b)", "relative_intensity": 0, "raman_active": false, "kinetic_energy": "O 74%, Na 22%"}, {"frequency_cm-1": 265, "symmetry": "Au", "relative_intensity": null, "raman_active": false, "kinetic_energy": "O 83%, Te 17%"}, {"frequency_cm-1": 277, "symmetry": "B3u (∥ a)", "relative_intensity": 52, "raman_active": false, "kinetic_energy": "O 82%, Te 16%"}, {"frequency_cm-1": 291, "symmetry": "B1u (∥ c)", "relative_intensity": 20, "raman_active": false, "kinetic_energy": "O 67%, Te 24%"}, {"frequency_cm-1": 295, "symmetry": "B1g", "relative_intensity": null, "raman_active": true, "kinetic_energy": "O 100%"}, {"frequency_cm-1": 320, "symmetry": "Ag", "relative_intensity": null, "raman_active": true, "kinetic_energy": "O 100%"}, {"frequency_cm-1": 321, "symmetry": "B3u (∥ a)", "relative_intensity": 3, "raman_active": false, "kinetic_energy": "O 93%"}, {"frequency_cm-1": 336, "symmetry": "B1u (∥ c)", "relative_intensity": 10, "raman_active": false, "kinetic_energy": "Te 45%, O 28%, Na 27%"}, {"frequency_cm-1": 337, "symmetry": "B3g", "relative_intensity": null, "raman_active": true, "kinetic_energy": "O 100%"}, {"frequency_cm-1": 342, "symmetry": "B2g", "relative_intensity": null, "raman_active": true, "kinetic_energy": "O 100%"}, {"frequency_cm-1": 344, "symmetry": "B2u (∥ b)", "relative_intensity": 33, "raman_active": false, "kinetic_energy": "O 48%, Na 33%, Te 19%"}, {"frequency_cm-1": 352, "symmetry": "Au", "relative_intensity": null, "raman_active": false, "kinetic_energy": "O 97%"}, {"frequency_cm-1": 398, "symmetry": "B1g", "relative_intensity": null, "raman_active": true, "kinetic_energy": "O 100%"}, {"frequency_cm-1": 401, "symmetry": "B1u (∥ c)", "relative_intensity": 2, "raman_active": false, "kinetic_energy": "O 64%, Te 34%"}, {"frequency_cm-1": 405, "symmetry": "B2u (∥ b)", "relative_intensity": 0, "raman_active": false, "kinetic_energy": "O 83%, Te 15%"}, {"frequency_cm-1": 415, "symmetry": "B2u (∥ b)", "relative_intensity": 0, "raman_active": false, "kinetic_energy": "O 62%, Te 37%"}, {"frequency_cm-1": 428, "symmetry": "Ag", "relative_intensity": null, "raman_active": true, "kinetic_energy": "O 100%"}, {"frequency_cm-1": 434, "symmetry": "B2g", "relative_intensity": null, "raman_active": true, "kinetic_energy": "O 100%"}, {"frequency_cm-1": 434, "symmetry": "B1u (∥ c)", "relative_intensity": 0, "raman_active": false, "kinetic_energy": "O 87%"}, {"frequency_cm-1": 439, "symmetry": "Au", "relative_intensity": null, "raman_active": false, "kinetic_energy": "O 58%, Te 41%", "motion": "stretches Te–O"}, {"frequency_cm-1": 451, "symmetry": "B3u (∥ a)", "relative_intensity": 60, "raman_active": false, "kinetic_energy": "O 59%, Te 40%", "motion": "stretches Te–O"}, {"frequency_cm-1": 456, "symmetry": "B3g", "relative_intensity": null, "raman_active": true, "kinetic_energy": "O 100%"}, {"frequency_cm-1": 470, "symmetry": "Ag", "relative_intensity": null, "raman_active": true, "kinetic_energy": "O 100%"}, {"frequency_cm-1": 511, "symmetry": "B1u (∥ c)", "relative_intensity": 17, "raman_active": false, "kinetic_energy": "O 60%, Te 39%"}, {"frequency_cm-1": 624, "symmetry": "B1g", "relative_intensity": null, "raman_active": true, "kinetic_energy": "O 100%", "motion": "stretches Te–O"}, {"frequency_cm-1": 640, "symmetry": "B2g", "relative_intensity": null, "raman_active": true, "kinetic_energy": "O 100%", "motion": "stretches Te–O"}, {"frequency_cm-1": 666, "symmetry": "B2u (∥ b)", "relative_intensity": 100, "raman_active": false, "kinetic_energy": "O 92%", "motion": "stretches Te–O"}, {"frequency_cm-1": 683, "symmetry": "B3g", "relative_intensity": null, "raman_active": true, "kinetic_energy": "O 100%", "motion": "stretches Te–O"}, {"frequency_cm-1": 697, "symmetry": "B3u (∥ a)", "relative_intensity": 82, "raman_active": false, "kinetic_energy": "O 93%", "motion": "stretches Te–O"}, {"frequency_cm-1": 708, "symmetry": "B1u (∥ c)", "relative_intensity": 55, "raman_active": false, "kinetic_energy": "O 94%", "motion": "stretches Te–O"}, {"frequency_cm-1": 715, "symmetry": "Au", "relative_intensity": null, "raman_active": false, "kinetic_energy": "O 93%", "motion": "stretches Te–O"}, {"frequency_cm-1": 741, "symmetry": "Ag", "relative_intensity": null, "raman_active": true, "kinetic_energy": "O 100%", "motion": "stretches Te–O"}, {"frequency_cm-1": 780, "symmetry": "B3u (∥ a)", "relative_intensity": 0, "raman_active": false, "kinetic_energy": "O 96%", "motion": "stretches Te–O"}, {"frequency_cm-1": 800, "symmetry": "B2u (∥ b)", "relative_intensity": 9, "raman_active": false, "kinetic_energy": "O 82%, Te 18%", "motion": "stretches Te–O"}, {"frequency_cm-1": 803, "symmetry": "B1u (∥ c)", "relative_intensity": 17, "raman_active": false, "kinetic_energy": "O 83%, Te 17%", "motion": "stretches Te–O"}, {"frequency_cm-1": 805, "symmetry": "B3g", "relative_intensity": null, "raman_active": true, "kinetic_energy": "O 100%", "motion": "stretches Te–O"}, {"frequency_cm-1": 821, "symmetry": "Ag", "relative_intensity": null, "raman_active": true, "kinetic_energy": "O 100%", "motion": "stretches Te–O"}, {"frequency_cm-1": 841, "symmetry": "B2g", "relative_intensity": null, "raman_active": true, "kinetic_energy": "O 100%", "motion": "stretches Te–O"}]}, "ground_state": {"method": "r²SCAN", "program": "dft", "energy_above_hull_meV_per_atom": 0, "magnetic_order": "none"}, "notes_on_the_results": {"notes": ["The second strongest line, at 697 cm⁻¹, is 82% as strong as the strongest, so a small error could make them change places.", "The Born charges, as means over directions and each element's atoms, are 1.17 for Na, 5.39 for Te and −1.87 for O. A line's dipole needn't follow from the mean Born charges, since their principal values run from 0.87 to 1.43 for Na, from 2.93 to 6.99 for Te and from −3.77 to −1.08 for O."]}, "run_times": {"this_property": ["r²SCAN DFPT Γ-point phonons, permittivity and Born charges with their ground state (22 atoms, 72 k-points, further k-points of its own for the field's response): 95 s on 16 vCPUs (AMD EPYC)."]}}